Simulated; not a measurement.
{"property": "core-level binding energies and their shifts (XPS)", "surface": "Ir(111), with a quarter layer of O in fcc hollows (2×2)", "species": "GaCl3 (gallium trichloride), adsorbed whole. 1 of its Cl is bonded to 1 Ir of the surface; its Ga is bonded to 1 O of the surface.", "structure_from": "r²SCAN+rVV10 in our DFT code relaxed it, after a search with a learned potential. It's the lowest structure found in which the adsorbate stays whole, but the search also met a lower product of a reaction. In that functional it lies at -1.91 eV from the clean slab and the free adsorbate.", "series": ["Core levels after adsorption of compounds of Ga on Ir(111), with a quarter layer of O in fcc hollows (2×2), changing the ligands", "Core levels after adsorption of the compounds MCl3 on Ir(111), with a quarter layer of O in fcc hollows (2×2), changing the central atom M"], "slab": "The slab was cut from the bulk crystal, with 4 atomic layers. The lowest 2 are held at the bulk's places. Here its cell has 64 Ir, 4 O, Ga and 3 Cl in all, on 1.02 nm², which makes 0.98 of the added species per nm².", "definition": "A binding energy is the energy that takes one electron out of that atom's core shell, with the other electrons relaxed and the nuclei held, as in the main line of an X-ray photoelectron spectrum (XPS). It counts from the Fermi level. For a shift from a gas, the clean face's work function is added. A shift is this line less the other, so that a positive one is a higher binding energy. Its initial-state part is the change in the depth of the shell's Kohn–Sham level without a hole, and its final-state part is the rest, which is negative where the hole is better screened. Satellites, multiplets and vibrations are left out.", "method": "Plane-wave PAW DFT in VASP 6.6.1, in r²SCAN, RPBE and PBEsol, all on that one structure, with a cutoff of 450 eV, real-space projectors, Gaussian smearing of 0.15 eV, a shifted 3×3 mesh, and the Coulomb kernel cut off across the vacuum. The PAW files are Ir, O, Ga_d and Cl_GW. Each energy is the difference of two self-consistent total energies, with and without the hole (ΔSCF). The hole is spherical and has no spin, and the rest of the core is frozen. The runs have no spin. The electron goes to the Fermi level. Our own classical correction, for a charge and its mirror image with the calculated dipole, takes out the repulsion of the hole's periodic images. Charges are Bader's, from critic2, and count the hole's own. They're only a rough guide to a shift, since a hole makes its atom's basin swell, and the border between two atoms of one element moves easily. So a species' gain of Bader electrons overstates what the hole draws from the slab, most of all where its atom is bonded to the surface. A bond here is a distance within about 0.4 Å of the sum of two covalent radii.", "scale": "The calculation gives only differences, so each functional is made to match one measured line of each element, which no shift depends on: Ga 2p3/2 at 1116.4 eV from the Fermi level in gallium (as given by the X-Ray Data Booklet); Cl 2p3/2 at 207.39 eV in HCl gas (as given by Beach, 1985); Ir 4f7/2 at 60.8 eV from the Fermi level in iridium (as given by the X-Ray Data Booklet); O 1s at 539.9 eV in H2O gas (as given by Ozaki et al., 2016).", "known_errors": "Our lab check was on faces of metals, clean and with atoms or small molecules. r²SCAN missed 19 measured shifts of the substrate's own top atoms by 0.07 eV on average, or 20% of their mean size (RPBE by 0.06 eV and PBEsol by 0.06 eV), and by 0.1 at most, and had the right sign in 15 of the 15 of 0.2 eV or more. It missed 34 binding energies by 0.20 eV on average, or 0.05% (RPBE by 0.26 eV and PBEsol by 0.27 eV), and by 0.7 at most. In a change of those from one species or surface to another it missed by 0.29 eV, or 23% of the changes' mean size. That met our own marks. It had no case like this one, with such a species on this sort of substrate, so these values' errors may be larger. The scale of Ga is set in a metallic crystal, and carries over to other materials less well. On such scales r²SCAN's binding energies of gases were off from measurements by -0.1 to +0.1 eV for Sn, -1.2 to -0.3 eV for Ti, -1.1 to -0.3 eV for Cr, +0.3 to +0.4 eV for Fe and +0.2 to +0.9 eV for Co (at most 0.3%), and no other element was tested. A distance between such a line and another element's has that error too, and shifts between like compounds should be surer. On the molecules by which we chose the PAW files, r²SCAN's shifts differed on average from those of all-electron PySCF, whose whole core relaxes, by 0.04 eV for Ga (2%; 4 molecules; 0.29 eV in the final-state part alone), 0.09 eV for Cl (3%; 7 molecules; 0.03 eV in the final-state part alone) and 0.03 eV for O (2%; 8 molecules; 0.05 eV in the final-state part alone). No all-electron calculation has tested the frozen core of Ir. In tests on Al, Cu or Ru, a line moved by 0.02 eV on average and 0.07 at most with the holes twice as far apart, at the same coverage (6 holes, in PBEsol); by 0.01 eV on average and 0.02 at most with a finer k-mesh (6 holes, in PBEsol); by 0.04 eV on average and 0.14 at most with a cutoff of 600 eV and exact projectors (6 holes, in r²SCAN). At the top of a tall species the holes' distance moved one by 0.11 eV. No thicker slab of a metal was tested. No shift of a surface species from a free molecule was checked against measurements, and such a one also has the error of the face's vacuum level. The lines are for this coverage, and include the field of the species in the other cells. In three PBEsol tests outside metals, a quarter of the coverage moved a line by 0.14 to 0.37 eV, or 14 to 27% of the species' change to the vacuum level. A line also depends on its structure: bonds 0.02 Å shorter moved one molecule's Hf 4f by 0.22 eV.", "substrate": {"about": "Its own lines are of a hole in a supercell of 64 atoms of the bulk crystal, at the slab's calculated lattice. The scales' crystals have lattices of their own, so even a pure metal's line can differ a little from the one that sets its scale.", "binding_energy_eV": {"Ir 4f7/2": {"r²SCAN": 60.81, "RPBE": 60.81, "PBEsol": 60.81}}, "clean_face's_work_function_eV": {"r²SCAN": 5.71, "RPBE": 5.47, "PBEsol": 5.73}, "work_function_with_the_species_in_r²SCAN_eV": 6.15}, "lines": [{"line": "Ga 2p3/2", "atom": "Ga1", "which_is": "Ga in GaCl3, bonded to 3 Cl, and to O of the surface", "atoms_like_it_with_itself": 1, "bond_lengths_ang": {"Cl": [2.12, 2.12, 2.3], "surface O": [1.9]}, "height_over_the_clean_face's_outermost_heavy_atom_ang": 1.9, "binding_energy_eV": {"r²SCAN": 1117.65, "RPBE": 1117.54, "PBEsol": 1117.45}, "in_r²SCAN": {"bader_charge_without_and_with_the_hole_e": [1.66, 1.89], "species'_gain_of_bader_electrons_with_the_hole": 0.56, "correction_for_the_hole's_images_already_included_eV": -0.07}}, {"line": "Cl 2p3/2", "atom": "Cl2", "which_is": "Cl in GaCl3, bonded to Ga, and to Ir of the surface", "atoms_like_it_with_itself": 1, "bond_lengths_ang": {"Ga": [2.3], "surface Ir": [2.44]}, "height_over_the_clean_face's_outermost_heavy_atom_ang": 1.2, "binding_energy_eV": {"r²SCAN": 198.51, "RPBE": 198.58, "PBEsol": 198.58}, "in_r²SCAN": {"bader_charge_without_and_with_the_hole_e": [-0.47, 0.04], "species'_gain_of_bader_electrons_with_the_hole": 0.44, "correction_for_the_hole's_images_already_included_eV": -0.05}}, {"line": "Cl 2p3/2", "atom": "Cl3", "which_is": "Cl in GaCl3, bonded to Ga", "atoms_like_it_with_itself": 2, "bond_lengths_ang": {"Ga": [2.12]}, "height_over_the_clean_face's_outermost_heavy_atom_ang": 2.9, "binding_energy_eV": {"r²SCAN": 198.42, "RPBE": 198.52, "PBEsol": 198.45}, "in_r²SCAN": {"bader_charge_without_and_with_the_hole_e": [-0.55, 0.1], "species'_gain_of_bader_electrons_with_the_hole": 0.4, "correction_for_the_hole's_images_already_included_eV": -0.22}}, {"line": "Ir 4f7/2", "atom": "Ir4", "which_is": "surface Ir bonded to 9 Ir, and to Cl of the species", "atoms_like_it_with_itself": 1, "bond_lengths_ang": {"Ir": "2.72 to 2.74", "species Cl": [2.44]}, "height_over_the_clean_face's_outermost_heavy_atom_ang": -1.2, "binding_energy_eV": {"r²SCAN": 60.44, "RPBE": 60.44, "PBEsol": 60.46}, "shifts": [{"from": "the substrate's own line", "eV": {"r²SCAN": -0.37, "RPBE": -0.37, "PBEsol": -0.35}, "initial-state_part_in_r²SCAN_eV": -0.42, "final-state_part_in_r²SCAN_eV": 0.05}], "in_r²SCAN": {"bader_charge_without_and_with_the_hole_e": [0.07, -0.09], "correction_for_the_hole's_images_already_included_eV": 0.0}}, {"line": "O 1s", "atom": "O5", "which_is": "surface O bonded to 3 Ir, and to Ga of the species", "atoms_like_it_with_itself": 1, "bond_lengths_ang": {"Ir": [2.1, 2.11, 2.15], "species Ga": [1.9]}, "height_over_the_clean_face's_outermost_heavy_atom_ang": 0.1, "binding_energy_eV": {"r²SCAN": 530.57, "RPBE": 530.67, "PBEsol": 530.89}, "in_r²SCAN": {"bader_charge_without_and_with_the_hole_e": [-1.02, -0.73], "correction_for_the_hole's_images_already_included_eV": -0.01}}], "agreement_of_the_functionals": {"shifts_whose_sign_they_agree_on": 1, "shifts_whose_sign_they_disagree_on": 0, "their_mean_span": "0.02 eV, or 6% of the shifts' mean size"}, "clean_face's_top_atoms'_binding_energies_in_r²SCAN_eV": ["O bonded to 3 Ir, 0.0 Å deep: 530.22", "Ir bonded to O and 9 Ir, 1.2 Å deep: 60.71", "Ir bonded to 9 Ir, 1.3 Å deep: 60.08", "Ir bonded to 12 Ir, 3.4 Å deep: 60.88"], "structure": {"about": "In Å, with z along the outward normal. The atoms with lines are numbered, and the rest of the species and the slab's nearest atoms follow.", "cell_ang": [[10.844, 0.0, 0.0], [-5.422, 9.391, 0.0], [0.0, 0.0, 21.0]], "atoms": ["Ga1 0.00 0.00 0.00", "Cl2 1.97 -1.02 -0.61", "Cl3 0.43 1.81 1.01", "Ir4 2.05 -1.06 -3.05", "O5 -0.60 0.47 -1.74", "Cl -1.38 -1.47 0.68", "Ir 0.76 1.34 -3.10", "Ir -0.67 -1.14 -3.10", "Ir -2.06 1.31 -3.08", "Ir 3.41 -0.29 -5.27", "Ir 2.06 -2.62 -5.27", "Ir 0.71 -0.29 -5.29", "Ir 3.37 1.33 -3.05", "Ir 0.64 -3.40 -3.05", "Ir 4.78 -1.13 -3.05", "Ir 3.48 -3.39 -3.05", "O 4.77 0.50 -1.84", "O 2.06 -4.20 -1.84", "Ir -3.35 -1.06 -3.12", "Ir -0.65 3.62 -3.12"]}, "run_times": ["the ground state of a slab in VASP, in PBEsol and then RPBE and then r²SCAN (72 atoms): 2,339 s on 16 vCPUs (AMD EPYC).", "a core hole of a slab in VASP, in PBEsol and then RPBE and then r²SCAN, 5 runs (72 atoms): 1,692 to 2,934 s each on 16 vCPUs (AMD EPYC, Intel Xeon)."]}